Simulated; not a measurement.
{"formula": "Mg5Pd4Ag", "space_group": "P4/mmm", "property": "plasma frequency and Fermi velocity", "method": {"name": "r²SCAN", "program": "The DFT code and BoltzTraP2 26.3.1", "known_error": "In our tests on 28 metals, its plasma frequencies missed the measured ones by 13% in the median and were mostly too high, most of all in the magnets Fe and FeSn, at 1.7 and 2.6 times the measured."}, "notes": ["BoltzTraP2 interpolated the bands from 5580 irreducible k-points. The sums over the Fermi surface are at 300 K, without spin–orbit coupling. The plasma frequency is Drude's, unscreened. All electrons are taken to have one mean free path λ, which isn't calculated. Correlations that make electrons heavier are left out."], "values": {"plasma_frequency_eV": 6.69, "rms_fermi_velocity_1e5_m_per_s": 8.91, "resistivity_times_mean_free_path_1e-16_ohm_m2": 10.4, "lowest_plasma_frequency_eV": 6.35, "highest_plasma_frequency_eV": 6.86, "resistivity_times_mean_free_path_along_best_axis_1e-16_ohm_m2": 9.43, "resistivity_times_mean_free_path_along_worst_axis_1e-16_ohm_m2": 13.1}, "structure": {"cell": {"a": 3.141, "c": 16.386}, "sites": [["Mg", "1a", 0, 0, 0], ["Mg", "2g", 0, 0, 0.1945], ["Mg", "2g", 0, 0, 0.3888], ["Pd", "2h", 0.5, 0.5, 0.0968], ["Pd", "2h", 0.5, 0.5, 0.2917], ["Ag", "1d", 0.5, 0.5, 0.5]], "relaxed_in": "r²SCAN", "starting_structure": "a calculated one from the Alexandria database"}, "ground_state": {"method": "r²SCAN", "program": "dft", "energy_above_hull_meV_per_atom": 0, "magnetic_order": "none"}, "notes_on_the_results": {"notes": ["The plasma frequency is 6.86 eV in the ab plane and 6.35 along c, with a root mean square of 6.69. On their own k-mesh, these sums have 0.35 states per eV and atom at the Fermi level.", "The resistivity times λ is 9.43 × 10⁻¹⁶ Ω m² in the ab plane and 13.1 along c, with a harmonic mean of 10.4."]}, "run_times": {"this_property": ["r²SCAN single point with band energies (10 atoms, 324 k-points, bands at 63 k-points): 18 s on 4 vCPUs (AMD EPYC).", "r²SCAN single point with band energies, 15 runs (10 atoms, 324 k-points): from 8 s (bands at 320 k-points) to 24 s (bands at 1,040 k-points) on 16 vCPUs (AMD EPYC), summing to 4.2 min.", "BoltzTraP2, band interpolation and Boltzmann transport, 5 runs (10 atoms, 10 bands): from 16 s (63 irreducible k-points) to 50 s (2,079 irreducible k-points) on 4 vCPUs (AMD EPYC), summing to 2.1 min.", "BoltzTraP2, band interpolation and Boltzmann transport (10 atoms, 10 bands, 5,580 irreducible k-points): 2.8 min on 32 vCPUs (AMD EPYC).", "Together these used 2.8 vCPU-hours."]}}